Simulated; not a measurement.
{"material": "amorphous SiO₂/largely crystalline HfO₂ with an oxide layer of 75% Ac and 25% Ga", "family": "dipole layers between amorphous silica and largely crystalline hafnia", "design": {"dopant": "Ac", "codopant": "Ga", "share": 25}, "added_cations_1e14_per_cm2": {"Ac": 5.44, "Ga": 1.81}, "method": "Learned potentials made this structure. NEP89 quenched the two films, and PET-MAD relaxed them, and then, with every mass set to 25 u, melted the middle of the stack at 5000 K, held it at 3200 K for 4.5 ps, cooled it to 1400 K in 9 ps and then to 100 K, and relaxed it. r²SCAN at 500 eV (PAW, Γ point, dipole correction) then relaxed it for up to 12 steps, towards 0.12 eV/Å. Atoms tagged 0 stayed where the potentials put them, and those tagged 2 moved as one body. The undoped stacks' and crystalline oxides' values were calculated beforehand in the DFT code, with the same PAW files. A threshold shift is the vacuum step of a blank, which is the same stack with a layer of HfO₂, less this stack's.", "check_against_measurements": "This method missed its check: for six elements, differences between mean shifts were 0.32 V off, where 0.25 was allowed and predicting no change gives 0.44. That supports a large change's direction, and not its size. The other quantities are unchecked. No measured shift was compared for Ac. No measured shift was compared for Ga.", "limits": "There is no silicon channel, gate metal or fixed charge, and the layer was put at the interface by hand. The potentials have no explicit long-range electrostatics. PET-MAD's energies favour large dipoles more than r²SCAN's do, so it probably exaggerates differences between layers. The slab's free faces can set its gap. The melt's height is fixed by an assumed volume for each oxide, which the added thickness mostly repeats.", "note": "This is one small glass. Its step scatters from glass to glass by 0.6 to 1.2 V, depending on the layer, so only the mean of many is a prediction. A state's shares are as the DFT code divides it among the atoms, and another division would give other shares.", "zero_of_the_shifts": "The blank only adds HfO₂ to HfO₂, which should shift nothing, yet its vacuum step lies 0.26 ± 0.05 V from that of the stack with no layer, for an unknown cause. So the zero of these shifts is unsure by about that much, and those from the blank were mostly more negative than the measured ones.", "threshold_shift_of_all_cells_V": {"mean": -0.491, "standard_error": 0.072, "cells": 126, "mean_from_the_stack_with_no_layer": -0.238}, "r2SCAN": {"vacuum_step_hafnia_less_silica_eV": -0.883, "slab_gap_eV": 4.283, "highest_filled_state_shares": {"O": 0.96, "Si": 0.0, "Hf": 0.02, "Ga": 0.0, "Ac": 0.02}, "lowest_empty_state_shares": {"O": 0.59, "Si": 0.06, "Hf": 0.18, "Ga": 0.02, "Ac": 0.15}, "threshold_shift_V": -0.978, "largest_force_left_eV_per_angstrom": 0.165, "dopants": {"Ac": {"effective_coordination_number": 5.66, "oxygen_bond_angstrom": 2.549, "share_of_its_oxygens_on_Si": 0.52, "share_of_its_oxygens_on_Hf": 0.48}, "Ga": {"effective_coordination_number": 3.98, "oxygen_bond_angstrom": 1.842, "share_of_its_oxygens_on_Si": 0.25, "share_of_its_oxygens_on_Hf": 0.5}}, "Si_O_Si_bridges": 41, "oxygens_on_one_Si": 14, "O_O_bonds": 0}, "structure_from_the_learned_potentials": {"cell_angstrom": [10.5, 10.5, 29.0], "elements": "O O O O Si O Si O O O O O Si O O Si Si Si O Si Si O O O Si O Si O O Si O O O Si O O O O O Si Si O O Si O O O O O Si Si O O O O O O Si Si O Si O O O Si Si O O Si O O Si O Hf Hf O O O O O O O O O O O O Hf O O Hf Hf O O O Hf Hf O O Hf O Hf Hf O Hf Hf Hf Hf O O Hf O Hf O O O O O O O O O O Hf O O O O Hf Hf Hf Hf O O O O Hf O Hf O O Hf O O Ga Ga O O O Ac O O Ac O O O Ac O O O O Ac Ac Ac", "tags": "01001111001000010100011011110001001000001110110010001011111100011010110121211222221112211222122211121112112111222212111121112122211212222221211111111111111111111111", "positions_angstrom": [[7.958, 3.794, 7.492], [6.365, 8.738, 9.863], [5.118, 6.359, 5.191], [9.864, 5.05, 5.941], [2.986, 9.508, 9.464], [1.011, 2.787, 9.787], [4.418, 4.319, 10.077], [5.45, 0.177, 11.43], [9.252, 0.925, 7.643], [0.346, 1.408, 5.51], [1.065, 1.482, 12.18], [6.62, 9.999, 7.505], [1.799, 3.466, 8.454], [5.679, 4.941, 7.28], [5.818, 0.955, 5.332], [0.409, 7.037, 11.687], [1.825, 1.175, 6.187], [3.523, 6.948, 11.268], [1.164, 7.209, 6.398], [4.845, 2.131, 5.883], [5.746, 4.946, 5.648], [5.936, 3.883, 9.516], [6.188, 3.56, 16.001], [1.703, 10.051, 6.193], [1.074, 1.315, 10.496], [4.438, 6.918, 12.592], [8.416, 5.529, 11.414], [8.123, 3.931, 11.584], [5.318, 7.782, 7.521], [0.31, 5.913, 6.972], [3.46, 8.271, 5.846], [4.415, 3.853, 11.6], [8.858, 8.914, 8.672], [5.643, 9.071, 8.454], [3.327, 8.438, 10.626], [2.117, 8.838, 8.272], [7.311, 4.863, 5.183], [4.976, 3.59, 5.131], [1.847, 2.175, 7.475], [2.095, 8.552, 6.673], [9.348, 7.44, 9.25], [10.345, 8.125, 12.772], [7.672, 0.538, 9.871], [9.296, 1.217, 6.013], [9.993, 5.723, 11.891], [3.281, 3.752, 9.043], [4.357, 10.012, 8.772], [9.771, 6.56, 7.998], [8.334, 6.432, 10.028], [6.4, 3.652, 7.964], [5.002, 7.804, 5.921], [8.697, 2.614, 5.437], [0.127, 7.699, 10.235], [8.28, 0.032, 5.464], [10.144, 0.55, 10.116], [7.796, 9.732, 12.037], [4.057, 5.945, 10.121], [8.984, 0.05, 8.983], [6.751, 9.993, 10.834], [1.977, 6.679, 11.884], [6.719, 10.214, 5.868], [3.318, 1.574, 5.61], [5.481, 2.404, 7.393], [9.721, 10.102, 14.333], [0.4, 9.046, 14.028], [8.514, 4.124, 5.995], [2.257, 0.321, 10.078], [6.064, 8.851, 5.243], [2.069, 0.952, 13.502], [7.34, 6.233, 12.372], [1.253, 4.799, 7.705], [5.754, 2.445, 17.088], [6.241, 2.52, 22.045], [7.708, 9.374, 19.89], [7.706, 2.518, 23.438], [4.797, 0.786, 20.236], [10.236, 4.2, 20.255], [0.988, 6.021, 22.048], [0.989, 9.525, 22.045], [0.991, 2.524, 22.055], [8.964, 9.534, 21.847], [3.752, 7.774, 23.804], [6.416, 1.068, 16.574], [0.177, 0.784, 20.257], [9.27, 3.87, 15.572], [6.558, 4.266, 23.867], [3.716, 9.535, 21.849], [2.406, 1.136, 17.052], [9.301, 2.355, 18.531], [3.751, 4.272, 23.815], [5.128, 7.769, 22.338], [7.711, 6.017, 23.437], [6.2, 5.679, 17.63], [1.314, 7.773, 23.857], [8.967, 2.521, 21.856], [5.122, 0.771, 22.337], [7.749, 4.897, 16.361], [7.68, 7.284, 19.746], [9.172, 9.579, 18.609], [10.372, 0.774, 22.34], [7.525, 0.787, 20.247], [6.058, 6.004, 19.596], [4.177, 9.489, 19.506], [6.564, 7.768, 23.863], [2.475, 5.98, 19.87], [5.782, 9.605, 16.571], [7.711, 9.522, 23.434], [4.131, 2.607, 19.612], [5.072, 7.786, 20.278], [3.841, 10.17, 17.453], [2.461, 6.021, 23.434], [6.238, 9.52, 22.048], [2.459, 2.522, 23.442], [8.998, 4.272, 23.811], [1.208, 2.822, 17.44], [1.307, 0.771, 23.866], [2.484, 1.368, 19.168], [9.119, 5.791, 17.566], [6.109, 9.41, 18.595], [5.057, 4.32, 20.297], [8.998, 0.77, 23.812], [3.922, 6.114, 18.625], [4.124, 2.463, 17.388], [9.357, 6.022, 19.562], [6.555, 0.771, 23.863], [2.396, 8.505, 19.514], [3.749, 0.774, 23.811], [1.31, 4.275, 23.869], [10.376, 7.774, 22.335], [7.95, 2.663, 19.901], [0.617, 9.512, 19.393], [10.375, 4.27, 22.343], [10.314, 7.793, 20.242], [8.965, 6.023, 21.851], [9.003, 7.775, 23.804], [3.718, 6.018, 21.851], [2.46, 9.525, 23.432], [3.716, 2.526, 21.856], [5.123, 4.267, 22.342], [0.915, 10.359, 17.528], [6.24, 6.016, 22.052], [0.774, 2.604, 19.416], [2.436, 3.935, 19.801], [5.371, 9.692, 14.394], [5.294, 0.644, 13.203], [4.548, 6.094, 16.883], [3.226, 5.674, 15.691], [7.659, 9.214, 16.084], [0.921, 7.988, 15.116], [8.675, 1.663, 12.285], [3.589, 1.297, 13.237], [0.94, 5.984, 18.679], [5.935, 4.371, 13.263], [4.906, 7.804, 16.266], [7.139, 6.029, 14.955], [1.706, 1.372, 15.033], [9.121, 0.576, 16.67], [6.229, 2.681, 18.639], [1.768, 9.81, 13.451], [7.678, 4.72, 19.804], [6.642, 1.928, 13.357], [7.644, 8.16, 13.916], [3.354, 7.887, 14.486], [0.755, 4.997, 16.454]]}, "structure_after_r2SCAN": {"cell_angstrom": [10.5, 10.5, 29.0], "elements": "O O O O Si O Si O O O O O Si O O Si Si Si O Si Si O O O Si O Si O O Si O O O Si O O O O O Si Si O O Si O O O O O Si Si O O O O O O Si Si O Si O O O Si Si O O Si O O Si O Hf Hf O O O O O O O O O O O O Hf O O Hf Hf O O O Hf Hf O O Hf O Hf Hf O Hf Hf Hf Hf O O Hf O Hf O O O O O O O O O O Hf O O O O Hf Hf Hf Hf O O O O Hf O Hf O O Hf O O Ga Ga O O O Ac O O Ac O O O Ac O O O O Ac Ac Ac", "tags": "01001111001000010100011011110001001000001110110010001011111100011010110121211222221112211222122211121112112111222212111121112122211212222221211111111111111111111111", "positions_angstrom": [[7.958, 3.794, 7.492], [6.329, 8.79, 9.881], [5.118, 6.359, 5.191], [9.864, 5.05, 5.941], [2.974, 9.545, 9.453], [0.968, 2.809, 9.74], [4.405, 4.347, 10.046], [5.345, 0.366, 11.3], [9.252, 0.925, 7.643], [0.346, 1.408, 5.51], [0.94, 1.57, 12.093], [6.62, 9.999, 7.505], [1.799, 3.466, 8.454], [5.679, 4.941, 7.28], [5.818, 0.955, 5.332], [0.501, 7.243, 11.642], [1.825, 1.175, 6.187], [3.578, 6.981, 11.191], [1.164, 7.209, 6.398], [4.845, 2.131, 5.883], [5.746, 4.946, 5.648], [5.928, 3.892, 9.502], [5.572, 4.066, 15.826], [1.703, 10.051, 6.193], [1.012, 1.334, 10.446], [4.521, 6.958, 12.486], [8.536, 5.712, 11.57], [8.203, 4.129, 11.639], [5.318, 7.782, 7.521], [0.31, 5.913, 6.972], [3.46, 8.271, 5.846], [4.364, 3.939, 11.571], [8.858, 8.914, 8.672], [5.643, 9.071, 8.454], [3.344, 8.496, 10.613], [2.117, 8.838, 8.272], [7.311, 4.863, 5.183], [4.976, 3.59, 5.131], [1.847, 2.175, 7.475], [2.095, 8.552, 6.673], [9.398, 7.464, 9.254], [10.527, 8.553, 12.484], [7.615, 0.591, 9.777], [9.296, 1.217, 6.013], [10.108, 5.954, 12.034], [3.284, 3.746, 9.013], [4.357, 10.012, 8.772], [9.771, 6.56, 7.998], [8.408, 6.54, 10.136], [6.4, 3.652, 7.964], [5.002, 7.804, 5.921], [8.697, 2.614, 5.437], [0.264, 7.693, 10.105], [8.28, 0.032, 5.464], [10.101, 0.552, 10.078], [7.661, 9.886, 11.99], [4.044, 5.984, 10.008], [8.948, 0.049, 8.972], [6.649, 10.126, 10.775], [2.047, 6.783, 11.877], [6.719, 10.214, 5.868], [3.318, 1.574, 5.61], [5.481, 2.404, 7.393], [9.45, 10.365, 14.172], [0.163, 9.322, 13.946], [8.514, 4.124, 5.995], [2.214, 0.35, 10.044], [6.064, 8.851, 5.243], [1.898, 1.258, 13.481], [7.54, 6.446, 12.575], [1.253, 4.799, 7.705], [5.106, 2.978, 16.912], [5.61, 3.154, 21.866], [7.071, 10.002, 19.724], [7.075, 3.152, 23.258], [4.147, 1.417, 20.057], [9.635, 4.86, 20.073], [0.357, 6.654, 21.869], [0.358, 10.159, 21.865], [0.36, 3.157, 21.875], [8.333, 10.167, 21.668], [3.122, 8.408, 23.624], [5.701, 1.589, 16.367], [-0.437, 1.427, 20.083], [8.509, 4.484, 15.372], [5.928, 4.9, 23.688], [3.085, 10.168, 21.669], [1.82, 1.74, 16.892], [8.644, 2.961, 18.363], [3.12, 4.906, 23.635], [4.498, 8.402, 22.159], [7.08, 6.651, 23.257], [5.507, 6.179, 17.563], [0.683, 8.407, 23.677], [8.336, 3.155, 21.676], [4.492, 1.404, 22.158], [7.068, 5.449, 16.336], [7.064, 7.909, 19.581], [8.554, 10.23, 18.482], [9.742, 1.407, 22.16], [6.865, 1.406, 20.147], [5.427, 6.632, 19.49], [3.56, 10.121, 19.302], [5.933, 8.402, 23.684], [1.736, 6.648, 19.708], [5.206, 10.107, 16.4], [7.08, 10.156, 23.254], [3.466, 3.242, 19.445], [4.479, 8.442, 20.119], [3.243, 10.782, 17.308], [1.83, 6.654, 23.254], [5.607, 10.154, 21.869], [1.828, 3.156, 23.263], [8.367, 4.906, 23.631], [0.562, 3.4, 17.216], [0.676, 1.404, 23.687], [1.835, 2.003, 19.008], [8.46, 6.475, 17.364], [5.506, 10.029, 18.437], [4.471, 4.902, 20.132], [8.367, 1.404, 23.633], [3.282, 6.752, 18.596], [3.492, 3.068, 17.242], [8.734, 6.65, 19.34], [5.924, 1.404, 23.683], [1.77, 9.128, 19.35], [3.118, 1.407, 23.631], [0.679, 4.908, 23.689], [9.745, 8.407, 22.156], [7.29, 3.265, 19.719], [-0.006, 10.158, 19.211], [9.744, 4.904, 22.163], [9.735, 8.387, 20.062], [8.334, 6.657, 21.672], [8.372, 8.408, 23.625], [3.087, 6.652, 21.672], [1.829, 10.159, 23.253], [3.085, 3.159, 21.677], [4.492, 4.901, 22.163], [0.305, 10.961, 17.351], [5.609, 6.65, 21.872], [0.144, 3.254, 19.185], [1.801, 4.574, 19.628], [5.033, 9.927, 14.217], [5.115, 0.909, 13.056], [3.867, 6.634, 16.858], [2.642, 6.127, 15.64], [7.122, 9.773, 16.041], [0.431, 8.12, 14.974], [8.591, 1.763, 12.223], [3.416, 1.561, 13.181], [0.31, 6.591, 18.42], [5.934, 4.614, 13.225], [4.232, 8.35, 16.28], [6.349, 6.541, 14.941], [1.385, 1.949, 14.847], [8.536, 1.176, 16.471], [5.638, 3.254, 18.432], [1.616, 10.134, 13.733], [7.07, 5.338, 19.618], [6.559, 2.043, 13.331], [7.3, 8.496, 13.964], [3.124, 8.059, 14.2], [0.127, 5.69, 16.133]]}, "run_times": ["melt and quench of 2 cells with the learned potential PET-MAD, 64 runs (164 atoms): 3,773 to 7,438 s each on 4 vCPUs (AMD EPYC).", "r²SCAN relaxation, 128 runs (164 atoms): 340 to 8,489 s each on 16 vCPUs (AMD EPYC, Intel Xeon).", "HSE06 single point, 4 runs (164 atoms): 819 to 1,460 s each on 16 vCPUs (AMD EPYC)."]}